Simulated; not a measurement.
{"formula": "MgAu4Al2", "space_group": "P6_3/mmc", "property": "optical response and colour of a metal", "method": {"name": "r²SCAN", "program": "dft", "known_error": "In our tests on 21 metals, its reflectance near 633 nm missed the measured one by 4 percentage points in the median, but by 19 to 28 in copper, TiN and AuAl₂, and in an earlier test by 38 in VN."}, "notes": ["The spectrum is that of independent particles, without local fields or spin–orbit coupling. The free electrons' damping isn't calculated, but taken as 0.1 eV. The transitions between bands are smeared by 0.1 eV, and their lifetimes, which would smooth peaks and dips, are left out.", "A reflectance is a flat surface's at normal incidence, and the colour is that of its mirror reflection in daylight. They and ε are means over polarisations. The film is free-standing and has that mean ε, and the sunlight is AM1.5G. The sphere is far smaller than the wavelength, and a value for a range is a mean over photon energy.", "r²SCAN puts the filled d bands of Au too high, so any transitions from them begin too low, in a true metal by some tenths of an eV.", "The lowest plasmon is taken as the first energy at which ε₁ rises through zero with an ε₂ under 2, or under 5 if that zero is sharp."], "structure": {"cell": {"a": 4.516, "c": 13.409}, "sites": [["Mg", "2b", 0, 0, 0.25], ["Au", "2a", 0, 0, 0], ["Au", "2c", "1/3", "2/3", 0.25], ["Au", "4f", "1/3", "2/3", 0.6374], ["Al", "4f", "1/3", "2/3", 0.0591]], "relaxed_in": "r²SCAN", "starting_structure": "a calculated one from the Alexandria database"}, "values": {"unscreened_plasma_energy_of_free_electrons_eV": 6.38, "least_unscreened_plasma_energy_over_polarisations_eV": 5.58, "polarisation_of_plasmon_and_onset": "across c", "lowest_plasmon_eV": null, "interband_onset_eV": null, "reflectance_percent": {"450 nm": 77, "550 nm": 78, "633 nm": 76, "650 nm": 76}, "permittivity_at_633_nm": {"ε1": -25, "ε2": 32}, "interband_ε2": {"0.5 eV": 47, "0.75 eV": 33, "1 eV": 43, "1.25 eV": 54, "1.5 eV": 44, "2 eV": 29, "3 eV": 7.7, "5 eV": 3.8}, "plasmonic_quality_−ε1/ε2_at_633_nm": 0.77, "colour_CIELAB": {"L*": 91, "a*": -1, "b*": 1, "C*": 1}, "sunlight_absorbed_by_an_opaque_piece_percent": 25, "daylight_through_a_10_nm_film_percent": 15, "width_of_hyperbolic_range_eV": 0.0, "absorption_of_a_small_sphere_in_water_um2_per_um3": {"400 to 700 nm": 11, "700 to 1350 nm": 2.9}, "mean_interband_ε2_from_800_to_2500_nm": 43}, "ground_state": {"method": "r²SCAN", "program": "dft", "energy_above_hull_meV_per_atom": 42, "magnetic_order": "none"}, "notes_on_the_results": {"notes": ["The free electrons' plasma energy is 6.38 eV (6.8 across c and 5.6 along c). The plasmon is given for light polarised across c, where the crystal conducts best. That polarisation's ε₁ first rises through zero at 7.45 eV, but with an ε₂ of 3.1 that is too damped to count as a plasmon. With such a loss a zero counts only if its width is under a fifth of its energy, and this one's width is 4.95 eV. That polarisation has no plasmon up to 20 eV.", "Up to 8 eV, the mean ε₂ of the transitions between bands has a local peak of 55 at 1.2 eV. For light polarised across c, the ε₂ of the transitions between bands is already over 1 at 0.3 eV, the lowest energy that is looked at, so no onset is given.", "The absorption of a small sphere of it in water has no strong, clear peak between 0.5 and 5 eV, but rises to 121 μm² per μm³ by 5 eV. The sphere's plasmon needs ε₁ near −3.5 and a small ε₂.", "From 6.53 eV to 7.04 eV, ε₁ is negative for one polarisation and positive for another, and that is the widest of several such stretches. But to count as hyperbolic it has to be larger in size than ε₂ in both, and no such range is 0.05 eV wide. Within that stretch it comes nearest at 7.00 eV, where ε is −0.12 + 3.6i across c and 0.11 + 3.6i along c."]}, "run_times": {"this_property": ["r²SCAN single point with independent-particle optics (14 atoms, 400 k-points, 165 bands, k·p interpolation between the k-points): 2.3 min on 4 vCPUs (AMD EPYC)."]}}